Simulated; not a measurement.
{"formula": "Ni3Rh7", "space_group": "C2/m", "property": "magnetocrystalline anisotropy and orbital moments", "method": {"name": "r²SCAN with spin–orbit coupling, in the projected form, by second variation, summed by tetrahedra, without the spins' canting", "program": "dft", "known_error": "On 20 ferromagnetic metals in our tests, given their measured structures and orders, it had the measured easy direction for 16 and the anisotropy constant within a factor of two for 10, but another order can reverse its sign. r²SCAN has no unique form for spins that can tilt. On 60 random magnets with small cells, in the DFT code but with smearing, older PAW data and coarser k-meshes, the spin–orbit part in its multicollinear form, which we trust less, differed from the projected form's by a median of 21%, and had the other sign for 6."}, "notes": ["The anisotropy field is 2K/M, the magnetic hardness is √(K/μ₀M²), and the bound on the energy product is for a coercivity as large as that field.", "The anisotropy is for 0 K, and includes the dipolar energy. We haven't tested the orbital moments against measurements.", "An element's sites are numbered as they come in the structure.", "The remaining notes are on the crystal's structure and ground state.", "r²SCAN can give a metal moments that are too large, or that the real one lacks, and can choose the wrong order."], "structure": {"cell": {"a": 13.452, "b": 3.729, "c": 5.28, "beta": 101.45}, "sites": [["Ni", "2a", 0, 0, 0], ["Ni", "4i", 0.1998, 0, 0.5968], ["Rh", "2c", 0, 0, 0.5], ["Rh", "4i", 0.2009, 0, 0.1052], ["Rh", "4i", 0.3983, 0, 0.6997], ["Rh", "4i", 0.4002, 0, 0.1993]], "relaxed_in": "r²SCAN", "starting_structure": "a calculated one from the Alexandria database"}, "values": {"anisotropy_constant_MJ_per_m3": 0.45, "anisotropy_energy_meV_per_magnetic_atom": 0.036, "easy_axis": "[0.39 0 1]", "hard_axis": "[−0.39 0 1]", "direction_is_clear_of_the_k_point_error": true, "anisotropy_field_T": 1.9, "magnetic_hardness_parameter": 1.25, "bound_on_the_energy_product_kJ_per_m3": 71, "spin_magnetisation_T": 0.6, "orbital_moments_μB": {"spins along [0.39 0 1]": {"Ni1": 0.055, "Ni2": 0.06, "Rh1": 0.042, "Rh2": 0.046, "Rh3": 0.045, "Rh4": 0.037}, "spins along b": {"Ni1": 0.053, "Ni2": 0.057, "Rh1": 0.04, "Rh2": 0.043, "Rh3": 0.044, "Rh4": 0.036}}}, "ground_state": {"method": "r²SCAN", "program": "dft", "energy_above_hull_meV_per_atom": 31, "magnetic_order": "ferromagnetic"}, "notes_on_the_results": {"notes": ["Spin–orbit coupling is added to the collinear state by second variation. In r²SCAN the spin moments within atomic spheres are Ni1 0.98, Ni2 0.98, Rh1 0.54, Rh2 0.61, Rh3 0.60, Rh4 0.55 μB. The magnetic atoms are taken to be those of Ni1, Ni2, Rh1, Rh2, Rh3 and Rh4.", "The easiest direction is [0.39 0 1]. Spins along b cost 0.0361 meV per magnetic atom more, and along [−0.39 0 1], the hardest, 0.0600. The barrier between the first two is K = 0.45 MJ/m³, to within about 0.05 from the k-points and how they are summed.", "In meV per magnetic atom, the energy along b less that along [0.39 0 1] is made of +0.0287 from spin–orbit coupling in second variation with smearing, +0.0074 from removing the smearing and −0.0001 from the dipolar fields between the atoms (without a sample's shape). Half the change in each element's spin–orbit energy is Ni −0.0126, Rh +0.0458. That splits what two elements cause together equally between them, and would add up to the first part if second order were exact.", "Orbital moments are means over a site's atoms, projected on orthogonalised (Löwdin) atomic orbitals, in second variation, and positive where parallel to the atom's spin.", "The dipolar part is summed over the spin density of the run without spin–orbit coupling. It leaves out each atom's field on itself, taking an atom to be all the points that lie nearest to it.", "In its projected form, r²SCAN sees the spin density only along the direction that is being tested, so a tilt of the spins away from that direction has no exchange field. Symmetry lets the spins cant when they lie along some of these directions. The projected form leaves out the energy of that canting, which can exceed the whole anisotropy, and reverse its sign.", "The finest k-mesh has 8,505 points. The directions' energies are summed on it by tetrahedra, which have no smearing but converge more slowly with the k-mesh. The density, the spin and orbital moments and the elements' shares have a Gaussian smearing of 0.1 eV. The PAW data and the cutoff, of 528 eV, are the defaults of the DFT code."]}, "run_times": {"this_property": ["r²SCAN single point (10 atoms, 315 k-points, spin-polarised): 38 s on 8 vCPUs (Intel Xeon).", "NumPy and SciPy, dipolar sum over the spin density: 6 s on 8 vCPUs (Intel Xeon).", "r²SCAN single point with force-theorem magnetic anisotropy, continued from the converged state, 2 runs (10 atoms, 315 k-points, spin-polarised): 5.9 min (2,520-point k-mesh for the non-self-consistent bands) and 16 min (8,505-point k-mesh for the non-self-consistent bands) on 8 vCPUs (Intel Xeon).", "Together these used 3.0 vCPU-hours."]}}